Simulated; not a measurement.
{"formula": "CdZn4O5", "space_group": "I-4m2", "property": "lattice thermal conductivity", "of": {"temperature_K": 300}, "method": {"name": "the phonons' Boltzmann equation with three-phonon, four-phonon and isotope scattering, and wave-like tunnelling between branches, on forces from r²SCAN", "program": "The DFT code, phono3py 4.13 and FourPhonon 1.3, with our own scripts for the force constants", "known_error": "In our test of r²SCAN near 300 K on 44 crystals that are bonded in three dimensions, it lay typically 13% above single crystals' measured values and 50% above polycrystals', and one in ten was off by a factor of 2."}, "notes": ["Cd and Zn are ordered here on sites with like surroundings, over which a real sample may mix them at random. The conductivity is the ordered model's. Scattering by disorder is left out, so the disordered alloy's may be several times lower, above all where it mixes unlike masses.", "The conductivity is a mean over directions, for the perfect lattice as it is at 0 K, whether or not that survives to this temperature.", "The force constants were fitted to the forces in 128 randomly displaced supercells, with Born charges found by perturbation theory with r²SCAN.", "The strongest bonds set the cubic forces' share, which says little of a loosely held atom.", "The carriers' medians are weighted by the heat that each mode carries, and that of the free path needn't be the product of the other two. These medians follow whichever modes still carry the heat, so more scattering can raise them.", "The carriers' speed along a direction is only its part that way, and the figures that name no direction are of the mean.", "Branches are counted from the lowest at each wavevector.", "The phonons' mesh has 1,014 wavevectors, and a listed mode's share of the heat is that of all its equivalent wavevectors together. The modes nearest Γ also stand for the longer waves that the mesh misses, so their shares, and those of the lowest frequencies, depend on the mesh. The four-phonon rates are sampled at random, so the lifetime and share of a mode that is scattered mostly that way can be far off.", "Tunnelling between branches is in the conductivity, and is left out of the shares of the heat and of the medians.", "The grains' walls are taken to scatter every phonon. The values by axis within one grain have the bulk crystal's tunnelling.", "An element's sites are numbered in the order in which the structure lists them.", "Wavevectors q are in the reciprocal axes of the conventional cell.", "The remaining notes are on the crystal's structure and ground state.", "The gap of an oxide of Zn, Cd, In or tetravalent Sn in r²SCAN is often half the real one."], "values": {"conductivity_W_per_m_K": 15, "conductivity_by_axis_W_per_m_K": {"a": 18, "b": 18, "c": 8.3}, "isotopically_pure_conductivity_W_per_m_K": 16, "conductivity_in_100_nm_grains_W_per_m_K": 9.9, "conductivity_by_axis_within_one_100_nm_grain_W_per_m_K": {"a": 13, "b": 13, "c": 4.4}, "frequency_below_which_heat_is_carried_in_100_nm_grains_cm-1": {"50%": 93, "90%": 183}, "percent_of_heat_by_the_lowest_three_branches_in_100_nm_grains": 36, "lattice_thermal_diffusivity_mm2_per_s": 5.6, "isochoric_heat_capacity_MJ_per_m3_K": 2.67, "heat_carriers": {"median_free_path_nm": 32, "median_speed_km_per_s": 2.2, "median_lifetime_ps": 15, "percent_of_heat_capacity_that_carries_half_the_heat": 4.1}, "heat_carriers_along_the_best_direction": {"median_speed_km_per_s": 1.8, "median_lifetime_ps": 14, "percent_of_heat_capacity_that_carries_half_the_heat": 2.8}, "heat_carriers_along_the_worst_direction": {"median_speed_km_per_s": 2.0, "median_lifetime_ps": 30, "percent_of_heat_capacity_that_carries_half_the_heat": 0.34}, "frequency_below_which_heat_is_carried_cm-1": {"50%": 73, "90%": 159}, "percent_of_heat_by_frequency_cm-1": {"0 to 20": 6, "20 to 40": 12, "40 to 60": 18, "60 to 80": 18, "80 to 100": 13, "100 to 120": 11, "120 to 140": 7, "140 to 160": 5, "160 to 180": 3, "180 to 200": 3, "over 200": 5}, "percent_of_heat_by_branch": {"1": 14, "2": 19, "3": 14, "4": 10, "5": 8, "6": 5, "7 to 30": 30}, "modes_that_carry_the_most_heat": [{"branch": 2, "at": "q = (1/13, 0, 1/3)", "equivalent_wavevectors": 8, "frequency_cm-1": 20, "speed_km_per_s": 2.8, "lifetime_ps": 110, "percent_of_heat": 2.7}, {"branch": 2, "at": "q = (1/13, 0, 0)", "equivalent_wavevectors": 4, "frequency_cm-1": 27, "speed_km_per_s": 3.5, "lifetime_ps": 120, "percent_of_heat": 2.6}, {"branch": 3, "at": "q = (1/13, 0, 0)", "equivalent_wavevectors": 4, "frequency_cm-1": 44, "speed_km_per_s": 5.1, "lifetime_ps": 44, "percent_of_heat": 2.2}, {"branch": 3, "at": "q = (0, 0, 1/3)", "equivalent_wavevectors": 2, "frequency_cm-1": 25, "speed_km_per_s": 5.3, "lifetime_ps": 160, "percent_of_heat": 2.0}, {"branch": 2, "at": "q = (2/13, 0, 1/3)", "equivalent_wavevectors": 8, "frequency_cm-1": 45, "speed_km_per_s": 3.9, "lifetime_ps": 57, "percent_of_heat": 1.9}, {"branch": 3, "at": "q = (1/13, 0, 1/3)", "equivalent_wavevectors": 8, "frequency_cm-1": 54, "speed_km_per_s": 3.8, "lifetime_ps": 27, "percent_of_heat": 1.2}, {"branch": 2, "at": "q = (1/13, 1/13, 1/3)", "equivalent_wavevectors": 8, "frequency_cm-1": 39, "speed_km_per_s": 2.9, "lifetime_ps": 52, "percent_of_heat": 1.1}, {"branch": 5, "at": "q = (1/13, 0, 2/3)", "equivalent_wavevectors": 8, "frequency_cm-1": 71, "speed_km_per_s": 4.0, "lifetime_ps": 28, "percent_of_heat": 1.1}], "heat_capacity_weighted_anharmonic_linewidth_percent_of_frequency": 0.95, "cubic_forces_at_classical_thermal_displacements_percent_of_harmonic": 22, "four_phonon_percent_of_heat_carrying_phonons_scattering": 16, "tunnelling_percent_of_conductivity": 2}, "structure": {"cell": {"a": 3.276, "c": 23.46}, "sites": [["Cd", "2a", 0, 0, 0], ["Zn", "4e", 0, 0, 0.2028], ["Zn", "4e", 0, 0, 0.3914], ["O", "2c", 0, 0.5, 0.25], ["O", "4f", 0, 0.5, 0.0615], ["O", "4f", 0, 0.5, 0.6557]], "relaxed_in": "r²SCAN", "starting_structure": "a calculated one, made by putting other elements into a structure from the Materials Project or the Crystallography Open Database and relaxing it with the learned potential PET-OMat"}, "ground_state": {"method": "r²SCAN", "program": "dft", "energy_above_hull_meV_per_atom": 38, "magnetic_order": "none"}, "notes_on_the_results": {"notes": ["The conductivity would be 24% higher without four-phonon scattering, and 5% lower in the relaxation-time approximation.", "Our own correction for the longest sound waves, which phono3py's mesh samples poorly, gives 6% of the conductivity.", "By the fitted force constants, the lowest optical mode at Γ is 57 cm⁻¹, moving the atoms mostly perpendicular to c, with 52% of its kinetic energy on Cd, 36% on Zn (18% on Zn2 and 18% on Zn1) and 12% on O; and the lowest mode of the waves that double the cell, at the zone-boundary point q = (0, 0, 1), is 31 cm⁻¹, moving the atoms mostly perpendicular to c, with 53% of its kinetic energy on Zn (30% on Zn1 and 24% on Zn2), 31% on Cd and 16% on O. Under 40 cm⁻¹ the fit can be off by tens of cm⁻¹, and can hide a weak instability.", "A separate calculation of its harmonic spectrum, by frozen waves, found no imaginary mode at its own wavevectors."]}, "run_times": {"this_property": ["Drawing of randomly displaced supercells: 1 s on 4 vCPUs (Intel Xeon).", "r²SCAN single point, 102 runs: from 8 s (50 atoms, 10 k-points) to 26 s (50 atoms, 32 k-points) on 16 vCPUs, summing to 23 min.", "r²SCAN single point, 30 runs (30 atoms): from 16 s (20 k-points) to 29 s (24 k-points) on 4 vCPUs (AMD EPYC), summing to 12 min.", "r²SCAN DFPT permittivity and Born charges with their ground state (10 atoms, 288 k-points, 1,944-point k-mesh for the density and further k-points of its own for the field's response): 7.4 min on 4 vCPUs (AMD EPYC 9R45).", "phono3py and FourPhonon, phonon Boltzmann transport with three-phonon scattering and randomly sampled four-phonon processes, after a fit of force constants to given forces (10 atoms, 1,014 three-phonon q-points): 5.9 min on 16 vCPUs (Intel Xeon).", "Together these used 9.1 vCPU-hours."]}}